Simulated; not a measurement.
{"series": "F between two crystals of NiAl(110)", "what_changes": "its amount", "about": "These values are gathered from the members' own records, and the series may have further members that aren't given here. A pair of members is compared in the methods that have both. The methods disagree on it if two put it in opposite orders, each by more than any stated margin, and it's otherwise too close to tell if one is within that margin. Signs are counted likewise. A percentage is null where the mean size is within the margin. Agreement between methods doesn't show that they're right.", "quantities": [{"quantity": "the specific resistance at 300 K, in fΩ m²", "methods_and_checks": ["Landauer transmission at zero bias between perfect leads, by plane-wave DFT, with every method on one structure. The value is 1/G − (1/G₁ + 1/G₂)/2, where G₁ and G₂ are the ballistic conductances of the two leads alone. A join with foreign atoms is in the lowest form that was found with the conductors' faces free to rearrange, and not as a process would leave it. Leads of one conductor are aligned or twinned, so their clean join has no ordinary grain boundary and little or no resistance, whereas two conductors' has its own. Its values can differ twofold between nearly tied forms, or between repeats. This method missed its lab check. On sharp joins of 27 pairs of elemental metals, the main method differed from the resistances measured in cold, mostly sputtered multilayers by a factor of 1.8 on average, with 16 too high, and several off by over threefold. A magnet counted by a quarter of the sum of its two spins' resistances. Without the 4 pairs that mix most in those samples the mean factor was 1.6. Where two pairs' measurements differ by over 75%, it ordered them rightly 83% of the time. Through a layer of h-BN it was many orders of magnitude under the one measurement, whose transferred sheet may not have been in clean contact. We found no usable measurement for a conducting liner, a residue or a compound's join."], "members": [{"member": "about 3 F atoms per nm²", "note": "It has 3.4 per nm². From the bottom up, the repeat's layers of atoms around the F are 5 Al + 5 Ni / 5 Al + 5 Ni / 4 Al + 4 Ni + 1 F / 1 F / 4 Al + 4 Ni / 5 Al + 5 Ni, with 2.0, 2.0, 1.1, 0.9 and 2.0 Å between their mean heights. The plane there that the fewest bonds between the leads' atoms cross has 84% as many as in the lower crystal, counting a bond as fading from 2.55 to 2.85 Å. Other forms, in r²SCAN: 0.815 (0.02 J/m² higher) and 0.748 (0.03 J/m² higher).", "r²SCAN": 0.772, "PBEsol": 0.734, "LAK": 0.82}, {"member": "about 7.5 F atoms per nm²", "note": "It has 6.9 per nm². From the bottom up, the repeat's layers of atoms around the F are 5 Al + 5 Ni / 5 Al + 5 Ni / 4 Al + 4 Ni + 1 F / 1 F / 1 F / 5 Al + 3 Ni + 1 F / 6 Ni + 4 Al, with 2.0, 2.0, 0.8, 0.5, 0.8 and 2.0 Å between their mean heights. The plane there that the fewest bonds between the leads' atoms cross has 62% as many as in the lower crystal, counting a bond as fading from 2.55 to 2.85 Å. Other forms, in r²SCAN: 1.36 (0.00 J/m² higher) and 1.09 (0.01 J/m² higher)."}, {"member": "about 12 F atoms per nm²", "note": "It has 12.1 per nm². From the bottom up, the repeat's layers of atoms around the F are 5 Al + 5 Ni / 5 Al + 5 Ni / 7 F + 6 Al + 4 Ni (over 2.3 Å) / 6 Ni + 4 Al / 5 Al + 5 Ni, with 2.0, 3.2, 2.9 and 2.0 Å between their mean heights. The plane there that the fewest bonds between the leads' atoms cross has 39% as many as in the lower crystal, counting a bond as fading from 2.55 to 2.85 Å. Other forms, in r²SCAN: 3.12 (0.01 J/m² higher) and 2.73 (0.04 J/m² higher).", "r²SCAN": 3.06, "PBEsol": 2.9, "LAK": 3.26}]}, {"quantity": "the least work of separation that was found, with the foreign atoms free to take either face, in J/m²", "methods_and_checks": ["Plane-wave DFT, at 0 K, with the other methods as single points. A join with foreign atoms is in the lowest form that was found with the conductors' faces free to rearrange, and not as a process would leave it. Leads of one conductor are aligned or twinned, so their clean join has no ordinary grain boundary and little or no resistance, whereas two conductors' has its own. Its values can differ twofold between nearly tied forms, or between repeats. The work of separation is the least that was found for a cut at the join, with the foreign atoms free to take any place on either face, so a fast crack may need more. The leads' atoms only relax after each such move, though that can rebuild a face. None comes from or goes to the bulk on parting, so the faces keep any vacancies of the join. Works of adhesion missed our lab check, on 12 similar pairs, nearly all with Cu. Clean cells at 0 K differed from the measurements, most of which were made hot, by 99% of their size on average (10 too high)."], "members": [{"member": "about 3 F atoms per nm²", "note": "It has 3.4 per nm². From the bottom up, the repeat's layers of atoms around the F are 5 Al + 5 Ni / 5 Al + 5 Ni / 4 Al + 4 Ni + 1 F / 1 F / 4 Al + 4 Ni / 5 Al + 5 Ni, with 2.0, 2.0, 1.1, 0.9 and 2.0 Å between their mean heights. The plane there that the fewest bonds between the leads' atoms cross has 84% as many as in the lower crystal, counting a bond as fading from 2.55 to 2.85 Å. On parting, 1 Al + 1 Ni of the leads moved by over 1 Å (up to 2.7), and the work includes whatever that rebuilding gains.", "r²SCAN": 2.98, "PBEsol": 3.1, "RPBE": 2.27}, {"member": "about 7.5 F atoms per nm²", "note": "It has 6.9 per nm². From the bottom up, the repeat's layers of atoms around the F are 5 Al + 5 Ni / 5 Al + 5 Ni / 4 Al + 4 Ni + 1 F / 1 F / 1 F / 5 Al + 3 Ni + 1 F / 6 Ni + 4 Al, with 2.0, 2.0, 0.8, 0.5, 0.8 and 2.0 Å between their mean heights. The plane there that the fewest bonds between the leads' atoms cross has 62% as many as in the lower crystal, counting a bond as fading from 2.55 to 2.85 Å."}, {"member": "about 12 F atoms per nm²", "note": "It has 12.1 per nm². From the bottom up, the repeat's layers of atoms around the F are 5 Al + 5 Ni / 5 Al + 5 Ni / 7 F + 6 Al + 4 Ni (over 2.3 Å) / 6 Ni + 4 Al / 5 Al + 5 Ni, with 2.0, 3.2, 2.9 and 2.0 Å between their mean heights. The plane there that the fewest bonds between the leads' atoms cross has 39% as many as in the lower crystal, counting a bond as fading from 2.55 to 2.85 Å. On parting, 1 Al + 1 Ni of the leads moved by over 1 Å (up to 3.4), and the work includes whatever that rebuilding gains.", "r²SCAN": 1.17, "PBEsol": 1.16, "RPBE": 0.62}]}]}